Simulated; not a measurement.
{"film": "amorphous InGaZnO₄ (cooled at 270 K/ps)", "defect": "an oxygen vacancy", "method": "Plane-wave PAW DFT in VASP 6.6.1, with the potentials In_d, Ga_d_GW, Zn, O and H, at 450 eV, in a periodic amorphous cell of about 72 metal atoms, made self-consistent at the one k-point (¼, ¼, ¼). Each run begins with a rough one in PBEsol, which in a charged cell gives a BRMIX warning, as it starts from neutral atoms. Every run is a single point at a structure that r²SCAN relaxed in our DFT code, in a cell that a learned potential had quenched. A defect's structure is a minimum from a search about one site. It needn't be the lowest there, nor its charge the stable one. The cell has one defect for about 100 O, and a uniform background cancels any charge. Its O are matched to the perfect film's by the least movement, which also names any vacant site, and a distance from the defect is from the nearest of that site and its H. r²SCAN and LAK are meta-GGAs, and HSE06 is a screened hybrid. A shift is a core electron's binding energy, as XPS sees it, less its element's mean in the perfect cell. An initial-state shift has no hole, and is that of the depth of r²SCAN's 1s level, for the metals too. A shift with the hole comes from the cost in total energy of taking an electron from one atom's O 1s, In 3d, Ga 2p or Zn 2p shell and out of the cell, while the valence electrons relax, without spin, and the atoms and the other core electrons are held. That cost less the 1s level's depth is set against its mean over eight O, or two atoms of that metal, drawn at random from the perfect cell, and the difference is added to the initial-state shift. A defect's cell is aligned with the perfect one on the levels of the half of the atoms that lie furthest from the defect. The atoms described are any hydroxyl's O, the nearest metal to any H on metal and, where electrons are trapped, the nearby metal or pair of metals whose spheres gain most s electrons in r²SCAN. Beside an H, those must also match the metals that hold the electrons in our DFT code. If that leaves no O or no metal, the most changed one is added, which is that within 4 Å whose 1s level the defect moves most, up or down. In, Ga and Zn count as bonded to O within 2.65, 2.35 and 2.5 Å, and to H within 2.45, 2.2 and 2.25, and H to O within 1.3.", "film's_making": "The film is modelled by 8 cubic, periodic and stoichiometric cells of 168 atoms, with no surface and no hydrogen of their own. A learned potential cooled each from a melt, at 270 K/ps from 1,900 to 700 K, at no pressure. r²SCAN relaxed the cells to zero pressure, though a cube keeps a shear stress of about 1 GPa, and aged them: it put a vacancy (neutral, and +2) or a proton at each O, or a hydride beside each metal atom, relaxed, undid that and relaxed again, and kept any form that was over 0.04 eV lower with no O–O or metal–metal bond. A wider search can still find lower ones. A sputtered or ALD film isn't made so, and its structure may differ.", "known_errors": "An initial-state shift can have the wrong sign beside a defect: in our first 450 or so defects, r²SCAN's hole added 0.4 to 1.0 eV at a hydroxyl, and took 0.3 to 1.0 eV from a metal with trapped electrons, 0.2 ± 0.1 from a hydride's metal and 0.1 ± 0.2 from an O beside a vacancy. Beside a charged defect that was alone, with no free carriers, the shifts would be roughly 0.2 eV higher for each positive charge and lower for each negative one, which can be 100% of them, and that isn't added. The few drawn atoms leave the zero of the shifts with a hole unsure by about 0.04 eV, or 8% of a shift of 0.5 eV. In five defects' cells, a cutoff of 600 eV or four k-points moved r²SCAN's shifts by at most 0.01 eV, or 2% of their mean size. Between gases, such shifts were within about 5% of those of PySCF with all electrons, though each metal had only two or three gases. No larger cell was tried, and no second code has repeated a film.", "lab_check": "Against hydroxyls' measured O 1s shifts in eight crystalline hydroxides and oxyhydroxides, r²SCAN's were 14% (0.16 eV) off on average, mostly too small, which passes our bar of 25%. LAK's and HSE06's were 12% off. In amorphous InGaZnO₄, ZnGa₂O₄ and ZnAl₂O₄, seven separations of O 1s from a metal's line, less the same in that metal's own oxide, were 92% (0.23 eV) off in r²SCAN, which misses that bar, though the sources themselves scatter by 0.1 to 0.3 eV. The shifts of metal–metal bonds in GaSe and InSe had the right sign and were 33% too small, but are too few for a test. No shift at a vacancy or a hydride was checked.", "series": "XPS shifts: oxygen vacancies in amorphous InGaZnO₄ (cooled at 270 K/ps)", "cell": {"name": "cell 4, site 136", "atoms_with_no_defect": "In24 Ga24 Zn24 O96", "side_Å": 12.87, "film's_density_g/cm³": 5.75}, "charge": "+2", "metals_about_the_vacant_site_in_the_perfect_film": "InZn2", "atoms_within_4_Å_of_the_defect_or_described_below,_by_their_numbers_in_this_cell,_xyz_in_Å": "the vacant site: 0.00 0.00 0.00; Zn 63: -1.04 -1.53 -0.04; O 151: -0.70 -0.80 1.78; Zn 55: 0.70 0.32 2.14; In 18: -0.13 1.44 -1.92; O 166: 0.20 -2.16 -1.35; O 147: 1.92 1.35 -1.56; O 95: -2.09 0.84 -1.86; O 146: 1.94 1.65 1.68; O 127: 2.84 -1.31 -0.25; O 77: -2.96 -1.46 -0.07; Zn 53: 1.00 -1.26 -2.89; In 19: 3.22 0.80 0.10; O 130: -2.00 2.92 0.41; O 126: -0.09 0.20 -3.60; Ga 41: 1.37 -3.36 -0.51; O 159: 0.27 3.39 -1.41; O 145: -0.41 2.00 3.07; O 91: 1.65 -3.10 1.26; Zn 66: -0.69 -2.57 2.63; O 96: -1.18 -3.51 0.99; Ga 28: -2.01 2.48 2.21; O 141: -3.16 1.07 2.20", "about_this_form": ["The perfect film here is a lower form of the cell, to which the search for this defect led, though the drawn atoms are the first form's."], "atoms": [{"line": "O 1s of atom 95", "is": "the most changed O within 4 Å", "neighbours_(and_how_many_O_each_metal_has)": "Zn at 1.96 Å (4 O), Zn at 1.98 Å (4 O), In at 2.05 Å (4 O)", "from_the_defect_Å": 2.93, "in_the_perfect_film": "Zn at 1.92 Å (4 O), Zn at 1.95 Å (4 O), In at 2.16 Å (5 O), In at 2.60 Å (5 O)", "moved_from_there_Å": 0.23, "initial-state_shift_in_r²SCAN_eV": 0.16, "of_which_the_change_from_the_perfect_film_eV": 0.4, "shift_with_the_hole_eV": {"r²SCAN": -0.06, "LAK": -0.07, "HSE06": -0.04}}, {"line": "In 3d of atom 18", "is": "the most changed metal within 4 Å", "neighbours": "O at 2.05, 2.06, 2.08 and 2.08 Å; nearest metal Zn at 3.00 Å", "from_the_defect_Å": 2.4, "in_the_perfect_film": "O at 2.05, 2.11, 2.14, 2.16 and 2.18 Å; nearest metal Zn at 3.07 Å", "moved_from_there_Å": 0.38, "initial-state_shift_in_r²SCAN_eV": 0.79, "of_which_the_change_from_the_perfect_film_eV": 0.81, "shift_with_the_hole_eV": {"r²SCAN": 0.79, "LAK": 0.77, "HSE06": 0.88}}], "other_atoms_within_4_Å": {"columns": "the atom (and its neighbours), its distance from the defect in Å, its initial-state shift in r²SCAN, and the change in that from the perfect film, in eV", "rows": ["Zn 63 (4 O) 1.85 0.29 0.21", "O 151 (Zn4, was InZn3) 2.07 0.13 0.39", "Zn 55 (4 O) 2.27 0.77 0.81", "O 166 (InGaZn2) 2.56 0.40 0.05", "O 147 (In3Ga) 2.82 0.13 0.30", "O 146 (InGaZn, was InGaZn2) 3.05 0.22 -0.01", "O 127 (InGaZn, was InGa2Zn) 3.14 -0.33 -0.35", "O 77 (In2Zn) 3.30 -0.23 -0.09", "Zn 53 (4 O) 3.31 -0.21 -0.12", "In 19 (6 O) 3.32 0.20 -0.34", "O 130 (Ga2Zn) 3.57 0.40 -0.01", "O 126 (InZn3) 3.61 0.27 0.04", "Ga 41 (4 O, was 5 O) 3.66 -0.02 -0.02", "O 159 (InGa2) 3.68 0.46 0.19", "O 145 (InGa2Zn2) 3.69 0.73 0.16", "O 91 (InGa2) 3.73 -0.16 0.00", "Zn 66 (4 O) 3.74 -0.10 0.06", "O 96 (InGaZn2) 3.83 -0.19 -0.39", "Ga 28 (4 O) 3.88 0.20 -0.03", "O 141 (InGaZn) 4.00 -0.09 -0.10"]}, "initial-state_shifts_in_r²SCAN_of_the_cell's_95_O": {"mean_change_from_the_perfect_film_of_the_14_within_4_Å_eV": 0.04, "greatest_eV": {"here": 0.84, "at_the_same_sites_in_the_perfect_film": 0.83}, "number_over_+0.8_eV": {"here": 1, "at_the_same_sites_in_the_perfect_film": 1}}, "rough_addition_to_the_shifts_beside_the_defect_if_it_were_alone,_with_no_background_or_free_carriers,_as_a_point_charge_in_the_film's_calculated_static_permittivity_eV": 0.42, "mean_seconds_for_one_hole_on_16_vCPUs,_with_the_last_two_starting_from_r²SCAN's_orbitals": {"the start in PBEsol": 250, "r²SCAN": 478, "LAK": 530, "HSE06": 2670}, "run_times": ["r²SCAN ground state, with core levels and field gradients, in VASP, 2 runs (167 to 168 atoms): 811 to 1,202 s each on 16 vCPUs (AMD EPYC, Intel Xeon).", "single points with a core hole in r²SCAN, then LAK, then HSE06, in VASP, 2 runs (167 atoms): 2,899 to 4,962 s each on 16 vCPUs (AMD EPYC, Intel Xeon).", "LAK ground state, with core levels and field gradients, in VASP (167 atoms): 841 s on 16 vCPUs (AMD EPYC).", "HSE06 ground state, with core levels and field gradients, in VASP (167 atoms): 3,497 s on 16 vCPUs (AMD EPYC)."]}